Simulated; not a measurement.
{"formula": "C10H15CuN3O4", "space_group": "P-1", "property": "band gap", "method": {"name": "HSE06, without phonons or spin–orbit coupling", "program": "dft", "known_error": "In our tests on nine magnetic oxides of copper, HSE06's gap was always wider than the measured one, by 1.4 eV on average."}, "notes": ["Excitations within a partly filled d shell can absorb light far below this gap.", "Coordinates of k are in the reciprocal axes of the conventional cell.", "The remaining notes are on the crystal's structure and ground state.", "r²SCAN binds monovalent Cu in oxides too weakly against divalent Cu and the metal, by about 0.1 eV for each Cu atom in our test against measurement. So it makes Cu₂O unstable against CuO and Cu, though the real one is stable.", "r²SCAN+rVV10 can choose the wrong magnetic order, or give one to a crystal that really has none."], "structure": {"cell": {"a": 7.518, "b": 8.275, "c": 9.846, "alpha": 98.32, "beta": 94.02, "gamma": 101.9}, "sites": [["N", "2i", 0.112, 0.201, 0.109], ["N", "2i", 0.3108, 0.2312, 0.3051], ["N", "2i", 0.3961, 0.3729, 0.115], ["H", "2i", 0.0191, 0.1346, 0.1617], ["H", "2i", 0.0372, 0.5276, 0.2254], ["H", "2i", 0.0992, 0.3974, 0.0014], ["H", "2i", 0.0813, 0.2032, 0.8947], ["H", "2i", 0.0961, 0.4756, 0.388], ["H", "2i", 0.2242, 0.7158, 0.0959], ["H", "2i", 0.224, 0.9059, 0.0354], ["H", "2i", 0.2075, 0.7198, 0.9162], ["H", "2i", 0.2658, 0.5941, 0.2997], ["H", "2i", 0.2703, 0.516, 0.6206], ["H", "2i", 0.3537, 0.4666, 0.8633], ["H", "2i", 0.4108, 0.9519, 0.8456], ["H", "2i", 0.4154, 0.1682, 0.8748], ["H", "2i", 0.4476, 0.9109, 0.2478], ["H", "2i", 0.498, 0.2739, 0.475], ["Cu", "2i", 0.11, 0.0825, 0.4264], ["C", "2i", 0.0402, 0.2631, -0.0094], ["C", "2i", 0.08, 0.7324, 0.389], ["C", "2i", 0.1241, 0.5719, 0.3231], ["C", "2i", 0.1663, 0.7714, 0.0146], ["C", "2i", 0.2774, 0.2698, 0.1774], ["C", "2i", 0.267, 0.0389, 0.6855], ["C", "2i", 0.3987, 0.58, 0.6796], ["C", "2i", 0.4225, 0.0624, 0.7958], ["C", "2i", 0.473, 0.3064, 0.3735], ["C", "2i", 0.4455, 0.552, 0.8118], ["O", "2i", 0.0349, 0.2781, 0.5229], ["O", "2i", 0.111, 0.9591, 0.7072], ["O", "2i", 0.1581, 0.8655, 0.35], ["O", "2i", 0.3002, 0.1026, 0.5789]], "relaxed_in": "r²SCAN+rVV10", "starting_structure": "a measured one from the Crystallography Open Database"}, "values": {"band_gap_eV": 3.34, "gap_type": "indirect, but nearly direct", "valence_top_at": "Γ", "conduction_bottom_at": "zone-boundary point k = (0.5, 0, −0.5)", "least_direct_gap_eV": 3.36, "least_direct_gap_at": "Γ", "sizes_of_the_largest_moments_within_atomic_spheres_μB": {"Cu": 0.75}}, "ground_state": {"method": "r²SCAN+rVV10", "program": "dft", "energy_above_hull_meV_per_atom": 162, "band_gap_eV": 1.55, "magnetic_order": "antiferromagnetic"}, "notes_on_the_results": {"notes": ["The remaining notes are on the crystal's structure and ground state.", "Its volume ends 10% smaller than in the measured structure from which it began. The calculation leaves out thermal and zero-point expansion."]}, "run_times": {"this_property": ["HSE06 single point with band energies (66 atoms, 12 k-points, bands at 8 k-points, spin-polarised): 3.0 min on 16 vCPUs (Intel Xeon)."]}}